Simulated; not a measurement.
{"material": "amorphous SiO₂/largely crystalline HfO₂ with an oxide layer of Bi, at 10.9×10¹⁴ cations/cm²", "family": "thinner and thicker dipole layers between amorphous silica and largely crystalline hafnia", "design": {"dopant": "Bi", "codopant": null, "share": 50, "cations": 12}, "added_cations_1e14_per_cm2": {"Bi": 10.88}, "method": "Learned potentials made this structure. NEP89 quenched the two films, and PET-MAD relaxed them, and then, with every mass set to 25 u, melted the middle of the stack at 5000 K, held it at 3200 K for 4.5 ps, cooled it to 1400 K in 9 ps and then to 100 K, and relaxed it. r²SCAN at 500 eV (PAW, Γ point, dipole correction) then relaxed it for up to 12 steps, towards 0.12 eV/Å. Atoms tagged 0 stayed where the potentials put them, and those tagged 2 moved as one body. The undoped stacks' and crystalline oxides' values were calculated beforehand in the DFT code, with the same PAW files. A threshold shift is the vacuum step of a blank, which is the same stack with a layer of HfO₂, less this stack's. The blank's layer has as many cations as this one. What HSE06 adds to the blank is taken from a blank with eight. No cell was tested for whether bonds still join the silica to the hafnia.", "check_against_measurements": "At this dose the method failed its check. With La, Al and Y, mean shifts from the blank were 0.37 V off, where predicting no shift gives 0.29, though the three came out in the measured order. From the stack with no layer, which wasn't the check's zero, they were 0.20 V off. The measured values were interpolated or scaled from other doses, and the other elements and quantities are unchecked at this one. No measured shift was compared for Bi.", "limits": "There is no silicon channel, gate metal or fixed charge, and the layer was put at the interface by hand. The potentials have no explicit long-range electrostatics. PET-MAD's energies favour large dipoles more than r²SCAN's do, so it probably exaggerates differences between layers. The slab's free faces can set its gap. The melt's height is fixed by an assumed volume for each oxide, which the added thickness mostly repeats.", "note": "This is one small glass. Its step scatters from glass to glass by 0.6 to 1.2 V, depending on the layer, so only the mean of many is a prediction. A state's shares are as the DFT code divides it among the atoms, and another division would give other shares.", "zero_of_the_shifts": "The blank only adds HfO₂ to HfO₂, which should shift nothing, yet its vacuum step lies 0.41 ± 0.05 V from that of the stack with no layer, for an unknown cause. So the zero of these shifts is unsure by about that much, and those from the blank were mostly more negative than the measured ones.", "threshold_shift_of_all_cells_V": {"mean": -0.987, "standard_error": 0.062, "cells": 127, "mean_from_the_stack_with_no_layer": -0.577}, "r2SCAN": {"vacuum_step_hafnia_less_silica_eV": -0.384, "slab_gap_eV": 3.406, "highest_filled_state_shares": {"Si": 0.0, "O": 0.78, "Hf": 0.01, "Bi": 0.2}, "lowest_empty_state_shares": {"Si": 0.02, "O": 0.46, "Hf": 0.01, "Bi": 0.51}, "threshold_shift_V": -1.468, "largest_force_left_eV_per_angstrom": 0.368, "dopants": {"Bi": {"effective_coordination_number": 3.74, "oxygen_bond_angstrom": 2.193, "share_of_its_oxygens_on_Si": 0.3, "share_of_its_oxygens_on_Hf": 0.41}}, "Si_O_Si_bridges": 44, "oxygens_on_one_Si": 8, "O_O_bonds": 0}, "structure_from_the_learned_potentials": {"cell_angstrom": [10.5, 10.5, 31.0], "elements": "Si O O O O O O Si O Si O O Si O Si Si O O O O O O O Si O Si Si Si O Si O O Si O Si O O O Si Si O O O O O O Si Si O O O O O O Si Si O O O O O Si Si O O O O Si O Si O Si Hf O O Hf O O Hf Hf Hf O O Hf O O Hf O O O O O O Hf Hf O O Hf O O O O O O O O Hf O O Hf O O Hf Hf O O Hf O O O O O O Hf O Hf O O O Hf O O O Hf Hf Hf Hf O O O O O Hf Hf O O Bi Bi O O O O Bi Bi Bi O O O O Bi O Bi O Bi Bi O Bi O Bi O O Bi O O", "tags": "111010101010111010011001010101100011111010010110000111001101001101000001211112221112221121212212111211121112221221221211222121111212212121212222111111111111111111111111111111", "positions_angstrom": [[8.4, 3.216, 11.148], [9.114, 1.918, 10.41], [9.187, 6.151, 14.138], [4.388, 4.452, 6.032], [4.415, 9.344, 20.138], [7.135, 4.186, 5.965], [1.171, 1.839, 11.542], [8.097, 5.47, 6.341], [6.501, 0.265, 12.234], [2.338, 1.19, 5.777], [6.448, 1.14, 9.783], [5.652, 2.505, 7.41], [5.726, 7.602, 9.602], [7.073, 6.694, 9.74], [7.988, 6.811, 13.291], [0.326, 8.301, 8.402], [7.118, 7.908, 14.183], [5.387, 7.601, 8.01], [7.51, 8.94, 6.944], [2.427, 7.661, 11.801], [7.512, 2.745, 12.42], [2.685, 3.723, 7.745], [7.8, 0.941, 7.534], [0.108, 2.587, 10.576], [9.202, 10.196, 5.388], [6.83, 10.339, 10.706], [0.176, 9.542, 5.72], [7.143, 1.363, 13.256], [9.549, 5.746, 5.64], [2.721, 1.333, 11.254], [9.567, 2.321, 20.14], [5.148, 8.707, 5.748], [6.307, 1.23, 8.182], [0.181, 9.492, 7.334], [1.775, 8.86, 10.941], [7.55, 4.146, 10.184], [9.578, 8.043, 9.408], [2.631, 10.202, 11.229], [7.319, 5.256, 9.048], [5.132, 10.328, 6.005], [6.925, 5.683, 12.814], [1.743, 5.409, 5.805], [5.978, 4.854, 8.246], [1.139, 4.37, 15.238], [0.517, 6.892, 7.612], [3.166, 1.843, 9.746], [3.932, 7.034, 12.039], [0.481, 6.482, 6.038], [0.49, 7.967, 5.252], [2.345, 2.781, 5.319], [3.814, 0.568, 5.459], [5.98, 9.097, 10.166], [1.629, 8.594, 9.347], [9.924, 3.871, 11.411], [2.765, 4.144, 6.174], [6.256, 7.944, 6.68], [8.622, 7.588, 11.983], [4.71, 8.066, 13.069], [8.501, 5.274, 7.916], [3.679, 1.842, 12.419], [6.557, 0.323, 5.342], [7.849, 10.387, 6.273], [5.494, 7.916, 14.518], [8.379, 9.899, 10.732], [1.267, 0.123, 5.147], [0.821, 2.766, 9.156], [5.297, 0.058, 7.63], [2.272, 2.344, 8.49], [1.971, 1.234, 7.36], [5.749, 4.013, 6.856], [7.004, 6.656, 6.061], [9.282, 8.581, 10.906], [9.998, 2.243, 25.418], [9.755, 8.985, 15.717], [7.135, 4.005, 22.147], [0.492, 5.761, 21.717], [9.86, 0.526, 21.914], [3.6, 3.992, 25.844], [2.158, 7.491, 24.322], [4.749, 5.74, 25.41], [3.164, 3.899, 20.462], [5.053, 9.096, 15.535], [4.602, 7.468, 21.798], [9.996, 5.742, 25.426], [5.998, 5.741, 23.825], [6.04, 0.49, 25.792], [0.441, 2.263, 21.7], [1.903, 4.001, 22.121], [8.849, 7.494, 25.853], [7.095, 9.261, 20.238], [8.852, 0.499, 25.852], [1.876, 0.485, 22.176], [8.85, 3.991, 25.848], [4.747, 9.238, 25.416], [0.5, 9.254, 21.732], [0.748, 9.236, 23.841], [7.122, 4.213, 15.769], [8.345, 3.981, 20.467], [9.673, 5.707, 19.992], [0.791, 3.994, 25.79], [7.12, 7.509, 22.176], [9.628, 9.284, 20.207], [7.124, 5.818, 20.214], [3.276, 9.239, 24.028], [1.888, 9.217, 20.248], [8.498, 0.378, 18.303], [3.142, 7.526, 20.411], [8.528, 2.244, 24.028], [0.792, 0.493, 25.791], [7.414, 7.493, 24.319], [9.852, 4.049, 21.931], [3.6, 7.491, 25.843], [9.999, 9.242, 25.428], [5.754, 5.754, 21.678], [8.527, 9.245, 24.041], [3.272, 5.741, 24.027], [8.395, 0.557, 20.402], [0.755, 2.242, 23.835], [4.634, 4.037, 21.897], [7.129, 0.508, 22.156], [0.746, 5.746, 23.839], [3.279, 2.24, 24.034], [6.041, 3.998, 25.791], [5.735, 2.225, 21.718], [3.601, 0.489, 25.847], [5.787, 9.272, 21.742], [4.317, 2.208, 20.212], [4.593, 0.483, 22.0], [7.065, 2.246, 20.191], [7.414, 0.494, 24.324], [1.907, 7.449, 22.143], [8.526, 5.744, 24.038], [6.04, 7.487, 25.787], [8.372, 7.543, 20.423], [7.411, 3.994, 24.319], [3.132, 0.516, 20.53], [4.747, 2.241, 25.423], [3.748, 7.759, 18.289], [6.001, 2.247, 23.84], [1.805, 2.187, 20.194], [0.79, 7.493, 25.8], [6.001, 9.237, 23.834], [2.162, 3.99, 24.318], [2.164, 0.49, 24.32], [5.15, 6.441, 15.184], [3.891, 5.579, 12.684], [2.26, 1.986, 17.229], [7.662, 2.475, 17.029], [2.926, 3.81, 18.308], [1.823, 6.196, 17.247], [4.555, 7.014, 10.527], [0.244, 9.042, 11.499], [4.081, 0.74, 14.259], [9.866, 9.318, 17.878], [10.18, 10.109, 14.067], [9.858, 7.463, 21.883], [9.773, 5.925, 16.789], [8.491, 7.775, 18.357], [9.638, 2.679, 16.468], [5.453, 4.672, 13.913], [1.798, 5.764, 20.108], [4.913, 9.483, 17.962], [3.274, 0.374, 18.268], [10.243, 3.008, 14.496], [0.456, 4.862, 18.279], [8.126, 4.15, 18.332], [0.582, 6.411, 15.177], [3.755, 2.112, 15.82], [7.661, 5.881, 17.067], [0.892, 1.181, 14.83], [8.484, 0.924, 14.044], [3.865, 5.717, 17.552], [5.982, 1.668, 14.328], [4.297, 5.66, 19.913]]}, "structure_after_r2SCAN": {"cell_angstrom": [10.5, 10.5, 31.0], "elements": "Si O O O O O O Si O Si O O Si O Si Si O O O O O O O Si O Si Si Si O Si O O Si O Si O O O Si Si O O O O O O Si Si O O O O O O Si Si O O O O O Si Si O O O O Si O Si O Si Hf O O Hf O O Hf Hf Hf O O Hf O O Hf O O O O O O Hf Hf O O Hf O O O O O O O O Hf O O Hf O O Hf Hf O O Hf O O O O O O Hf O Hf O O O Hf O O O Hf Hf Hf Hf O O O O O Hf Hf O O Bi Bi O O O O Bi Bi Bi O O O O Bi O Bi O Bi Bi O Bi O Bi O O Bi O O", "tags": "111010101010111010011001010101100011111010010110000111001101001101000001211112221112221121212212111211121112221221221211222121111212212121212222111111111111111111111111111111", "positions_angstrom": [[8.48, 3.248, 11.161], [9.212, 1.927, 10.484], [9.023, 6.507, 14.351], [4.388, 4.452, 6.032], [4.408, 10.018, 19.877], [7.135, 4.186, 5.965], [1.302, 1.92, 11.549], [8.097, 5.47, 6.341], [6.538, 0.328, 12.237], [2.338, 1.19, 5.777], [6.438, 1.153, 9.779], [5.652, 2.505, 7.41], [5.714, 7.61, 9.605], [7.058, 6.688, 9.748], [7.926, 7.005, 13.246], [0.326, 8.301, 8.402], [7.024, 8.165, 14.0], [5.387, 7.601, 8.01], [7.51, 8.94, 6.944], [2.355, 7.685, 11.737], [7.615, 2.789, 12.443], [2.685, 3.723, 7.745], [7.8, 0.941, 7.534], [0.192, 2.635, 10.616], [9.202, 10.196, 5.388], [6.817, 10.362, 10.716], [0.176, 9.542, 5.72], [7.271, 1.378, 13.258], [9.549, 5.746, 5.64], [2.827, 1.363, 11.21], [9.512, 2.981, 19.878], [5.148, 8.707, 5.748], [6.307, 1.23, 8.182], [0.181, 9.492, 7.334], [1.781, 8.92, 10.892], [7.607, 4.132, 10.168], [9.581, 8.062, 9.398], [2.66, 10.239, 11.207], [7.322, 5.253, 9.054], [5.132, 10.328, 6.005], [6.947, 5.83, 12.744], [1.743, 5.409, 5.805], [5.978, 4.854, 8.246], [0.932, 4.663, 15.65], [0.517, 6.892, 7.612], [3.224, 1.842, 9.691], [3.871, 7.084, 11.985], [0.481, 6.482, 6.038], [0.49, 7.967, 5.252], [2.345, 2.781, 5.319], [3.814, 0.568, 5.459], [5.983, 9.099, 10.188], [1.643, 8.634, 9.305], [9.992, 3.937, 11.394], [2.765, 4.144, 6.174], [6.256, 7.944, 6.68], [8.71, 7.65, 11.964], [4.614, 8.219, 12.92], [8.501, 5.274, 7.916], [3.854, 1.87, 12.307], [6.557, 0.323, 5.342], [7.849, 10.387, 6.273], [5.41, 8.149, 14.352], [8.368, 9.944, 10.677], [1.267, 0.123, 5.147], [0.845, 2.774, 9.166], [5.297, 0.058, 7.63], [2.272, 2.344, 8.49], [1.971, 1.234, 7.36], [5.749, 4.013, 6.856], [7.004, 6.656, 6.061], [9.296, 8.658, 10.873], [9.929, 2.938, 25.14], [10.578, 9.151, 15.207], [7.08, 4.689, 21.857], [0.419, 6.465, 21.425], [9.806, 1.151, 21.611], [3.531, 4.687, 25.567], [2.088, 8.186, 24.045], [4.679, 6.435, 25.133], [3.134, 4.577, 20.227], [5.013, 9.364, 15.331], [4.543, 8.181, 21.576], [9.927, 6.438, 25.149], [5.929, 6.436, 23.548], [5.971, 1.185, 25.514], [0.394, 2.933, 21.415], [1.83, 4.707, 21.831], [8.779, 8.189, 25.576], [7.086, 9.936, 20.046], [8.782, 1.194, 25.575], [1.819, 1.178, 21.884], [8.78, 4.686, 25.57], [4.678, 9.933, 25.139], [0.472, 9.935, 21.42], [0.678, 9.931, 23.564], [7.09, 4.614, 15.517], [8.324, 4.704, 20.182], [9.585, 6.422, 19.768], [0.722, 4.689, 25.513], [7.063, 8.172, 21.904], [9.649, 9.953, 19.745], [7.032, 6.492, 19.95], [3.206, 9.934, 23.751], [1.885, 9.908, 19.965], [8.102, 1.009, 18.108], [3.111, 8.198, 20.163], [8.458, 2.939, 23.751], [0.722, 1.188, 25.514], [7.344, 8.188, 24.042], [9.806, 4.732, 21.65], [3.53, 8.186, 25.566], [9.929, 9.937, 25.151], [5.676, 6.428, 21.426], [8.457, 9.94, 23.764], [3.203, 6.436, 23.75], [8.302, 1.253, 20.182], [0.685, 2.937, 23.558], [4.563, 4.688, 21.689], [7.069, 1.229, 21.889], [0.677, 6.44, 23.562], [3.209, 2.935, 23.757], [5.972, 4.692, 25.514], [5.686, 2.928, 21.446], [3.531, 1.184, 25.57], [5.73, 9.95, 21.499], [4.291, 2.908, 19.931], [4.536, 1.174, 21.721], [7.014, 2.944, 19.892], [7.345, 1.189, 24.047], [1.837, 8.138, 21.859], [8.456, 6.439, 23.761], [5.97, 8.182, 25.51], [8.281, 8.161, 20.159], [7.342, 4.689, 24.042], [3.106, 1.203, 20.24], [4.677, 2.936, 25.146], [3.8, 8.371, 18.081], [5.931, 2.942, 23.563], [1.769, 2.868, 19.915], [0.721, 8.188, 25.523], [5.932, 9.932, 23.557], [2.093, 4.686, 24.041], [2.094, 1.185, 24.043], [5.107, 6.683, 15.047], [3.847, 5.668, 12.681], [2.307, 2.635, 16.935], [7.346, 3.039, 17.066], [2.953, 4.516, 18.054], [2.015, 6.803, 16.847], [4.505, 7.033, 10.476], [0.251, 9.171, 11.425], [4.158, 1.053, 14.29], [9.471, 9.998, 17.586], [10.638, 10.614, 13.765], [9.792, 8.21, 21.589], [9.962, 6.81, 16.725], [8.156, 8.436, 18.049], [9.302, 2.822, 16.418], [5.504, 4.78, 13.888], [1.74, 6.489, 19.802], [4.987, 10.079, 17.78], [3.373, 1.011, 17.98], [10.096, 3.439, 14.641], [0.626, 5.487, 17.964], [8.101, 4.839, 18.038], [0.677, 6.989, 14.988], [3.868, 2.717, 15.561], [7.839, 6.473, 16.565], [0.942, 1.729, 14.903], [8.626, 0.851, 13.944], [4.019, 6.353, 17.308], [6.147, 1.754, 14.36], [4.249, 6.34, 19.787]]}, "run_times": ["melt and quench of 2 cells with the learned potential PET-MAD, 64 runs (174 atoms): 2,103 to 5,799 s each on 4 vCPUs (AMD EPYC, Intel Xeon).", "r²SCAN relaxation, 127 runs (174 atoms): 125 to 728 s each on 16 vCPUs (AMD EPYC, Intel Xeon).", "HSE06 single point, 4 runs (174 atoms): 515 to 901 s each on 16 vCPUs (AMD EPYC)."]}